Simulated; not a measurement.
{"formula": "MnCO3", "space_group": "R-3c", "property": "relaxed structure and ground state", "method": {"name": "r²SCAN+D3", "program": "dft", "in_general": "The crystal is relaxed with density functional theory in a plane-wave PAW code, using r²SCAN+D3, with spin. That is r²SCAN, a meta-GGA functional, with the D3(BJ) correction for dispersion forces. DFT starts from a learned potential's guess (PET-MAD or PET-OMat) where that lies near the starting structure, and from the starting structure too where the guess goes far. A few collinear magnetic orders are tried wherever a moment survives, and the relaxation keeps the starting symmetry unless such an order lowers it. All this is at 0 K, for perfectly ordered crystals, without zero-point energy, spin–orbit coupling or a Hubbard U. D3 adds an attraction between pairs of atoms, whose strength goes by their elements and their numbers of neighbours. It is used with Becke–Johnson damping and without its three-body term. D4 has one, but its pair terms differ too, since they depend on charges and have other fitted numbers. In the binding between layers, chains or molecules, that difference outweighed the triples in about half of 38 crystals that we compared. For some elements the pairs' strength can change abruptly with the number of neighbours, which put steps of up to 75 meV per atom in the energies of their measured crystals as we scaled the cells. Such steps turned up with Cr, Mn, Fe, Co, Ni, Ge, Mo, Tc, Ru, Pd, In, Sn, W, Re, Tl and Pb, though seldom with some of them."}, "notes": ["The dispersion term of r²SCAN+D3 can change abruptly with an atom's number of neighbours. As we scaled measured crystals' cells, this put steps of up to 75 meV per atom in the energies of some with Mn. We didn't check this crystal or its elements' references for such a step. One could make its cell and energy wrong."], "caution": "Some of these results are doubtful; see the notes after them.", "values": {"volume_Å3_per_atom": 10.13, "density_g_per_cm3": 3.77, "formation_energy_eV_per_atom": -1.779, "band_gap_eV": 3.42, "least_direct_gap_eV": 3.46, "magnetic_order": "antiferromagnetic", "net_spin_moment_μB_per_formula_unit": 0.0, "largest_atomic_spin_moment_μB": 4.25}, "structure": {"cell": {"a": 4.763, "c": 15.475}, "sites": [["Mn", "6b", 0, 0, 0], ["C", "6a", 0, 0, 0.25], ["O", "18e", 0.2699, 0, 0.25]], "relaxed_in": "r²SCAN+D3", "starting_structure": "a measured one from the Crystallography Open Database", "before_relaxation": {"space_group": "R-3c", "cell": {"a": 4.773, "c": 15.642}, "sites": [["Mn", "6b", 0, 0, 0], ["C", "6a", 0, 0, 0.25], ["O", "18e", 0.2695, 0, 0.25]]}}, "measured": ["Measured at an unlisted temperature: a = 4.773 Å and c = 15.642 Å (Maslen et al., Acta Crystallographica B, 1995; COD 2101387). The relaxed volume is 1.5% smaller. In the measured cell, the relaxed fractional coordinates put every atom within 0.01 Å of its measured place."], "notes_on_the_results": {"notes": ["Relaxed MnCO₃: space group R-3c, 10 atoms in the primitive cell, 10.13 Å³ per atom, 3.77 g/cm³", "Neighbours: Mn has 6 O at 2.18 Å [MnO₆ octahedron]. C has 3 O at 1.29 Å. O has 1 C at 1.29 Å and 2 Mn at 2.18 Å. The shortest Mn–Mn distance is 3.77 Å.", "Formation energy: −1.779 eV per atom, from antiferromagnetic δ-Mn (space group Im-3m, not its usual form), graphite (space group P6_3/mmc) and O₂ molecules.", "D3's coefficients for Mn aren't steady in this crystal. As its lengths go from 85% to 102%, their change moves D3's energy by 32 meV per atom, by the program s-dftd3. In our tests of HSE06+D3, crystals in which it moved by over 8 meV per atom typically came out 2% larger in volume than in r²SCAN+rVV10, and others 3% smaller. So this cell and its energy may be false.", "Magnetism: antiferromagnetic, with no net moment. Spins are opposed in all of the Mn–Mn pairs at 3.77 Å and in none at 4.76 Å. The spins form alternating (001) layers, 2.6 Å apart. The moments within atomic spheres, whose radii are about 0.4 of each atom's shortest bond and so grow with it, are Mn ±4.25 μB.", "This is the lowest state found from six collinear starts. On the structure relaxed from parallel spins, rougher runs with fewer k-points give the states these energies in meV per Mn, by the share of Mn–Mn pairs that are opposed: this order (all at 3.77 Å and none at 4.76 Å), −22; 2/3 at 3.77 Å and 2/3 at 4.76 Å, −15.2; half at 3.77 Å and 2/3 at 4.76 Å, −13.5; 1/3 at 3.77 Å and 2/3 at 4.76 Å, −11.6; parallel, 0. With the full k-points, and relaxed only where that promised a gain, this state lies 22 meV per Mn below parallel spins. Relaxing this order promised next to no gain, so its structure is the one to which the parallel start relaxed. The list leaves out further states, from −11.1 up.", "Band gap (r²SCAN+D3): 3.42 eV, indirect, from the zone-boundary point k = (0.5, 0, 0.5) to the zone-boundary point k = (0, 0, 1.5). The least direct gap is 3.46 eV, at the zone-boundary point k = (0, 0, 1.5). Here k is in the reciprocal axes of the conventional cell."], "on_the_method": {"caveats": ["D3's coefficients for Mn aren't steady in this crystal. As its lengths go from 85% to 102%, their change moves D3's energy by 32 meV per atom, by the program s-dftd3. In our tests of HSE06+D3, crystals in which it moved by over 8 meV per atom typically came out 2% larger in volume than in r²SCAN+rVV10, and others 3% smaller. So this cell and its energy may be false.", "D3's coefficients change steeply with this crystal's size, which may have given it a false cell, energy, modulus or magnetic order."]}}, "run_times": {"this_calculation": ["r²SCAN+D3 single point, 8 runs (spin-polarised): from 8 s (10 atoms, 4×4×4 k-mesh, light settings) to 27 s (10 atoms, 432 k-points) on 4 vCPUs, summing to 1.9 min.", "r²SCAN+D3 single point (10 atoms, 432 k-points, spin-polarised): 4 s on 16 vCPUs (AMD EPYC).", "r²SCAN+D3 relaxation (10 atoms, 108 k-points, spin-polarised, 5 steps): 59 s on 4 vCPUs (Intel Xeon).", "r²SCAN+D3 single point with band energies, 2 runs (10 atoms, 432 k-points, spin-polarised): 11 s (bands at 51 k-points) and 14 s (bands at 140 k-points) on 16 vCPUs.", "s-dftd3, D3 dispersion energies at several volumes (10 atoms): 1 s on 4 vCPUs (AMD EPYC).", "Together these used 19 vCPU-minutes."]}}